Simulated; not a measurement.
{"formula": "TaCr3Ga2C2", "space_group": "P3m1", "property": "magnetic ground state among collinear orders", "method": {"name": "r²SCAN", "program": "dft", "known_error": "On metals of V to Ni other than oxides and halides in our tests, it told rightly whether a magnet has a net moment or is an antiferromagnet in 82 of 96, made strong magnets' net moments 14% too large on average, and gave moments to 13 of 22 that have no magnetic order. Its competing phases and elements may have used any of our builds. Put on one zero, their energies agreed within 0.13 meV per atom in nine of ten, but about one magnetic run in fifty ended in another state."}, "notes": ["The moments are spins alone, and a site's is that within a sphere whose radius is about 0.4 of its atom's shortest bond.", "A label such as Cr1 counts that element's sites, in the structure's order.", "The values with spin–orbit coupling rest on a further run, with no atom moved and the spins started along c. All the others leave it out.", "Moments that are too large can reverse the polarisation's sign, as they do in iron.", "r²SCAN puts the magnetic metals Cr, Fe and Co too low in energy beside many of their compounds, so one that has been made can seem unstable, most of all where that element is among its competing phases.", "In our tests r²SCAN made most magnetic metals' net moments too large, a few by over half. A weak moment can be several times too large, and even a large one may not be real."], "caution": "Some of these results are doubtful; see the notes after them.", "structure": {"cell": {"a": 3.008, "c": 12.812}, "sites": [["Ta", "1a", 0, 0, 0], ["Cr", "1a", 0, 0, 0.3374], ["Cr", "1b", "1/3", "2/3", 0.4966], ["Cr", "1b", "1/3", "2/3", 0.8205], ["Ga", "1a", 0, 0, 0.6588], ["Ga", "1b", "1/3", "2/3", 0.1735], ["C", "1c", "2/3", "1/3", 0.4169], ["C", "1c", "2/3", "1/3", 0.8955]], "relaxed_in": "r²SCAN", "starting_structure": "a calculated one from the Open Quantum Materials Database"}, "values": {"magnetic_order": "ferrimagnetic", "kind_of_order_is_decided_in_this_method": false, "net_moment_μB_per_formula_unit": 1.47, "magnetisation_T": 0.17, "site_moments_μB": {"Ta": -0.07, "Cr1": -2.08, "Cr2": 1.91, "Cr3": 1.72, "Ga1": -0.1, "Ga2": 0.04, "C2": -0.1}, "spin_polarisation_at_fermi_level_percent": -13, "with_spin_orbit": {"sizes_of_spin_moments_μB": {"Cr": {"from": 1.72, "to": 2.07}}, "net_spin_moment_μB_per_formula_unit": 1.49}, "without_it_on_the_same_k_points": {"sizes_of_spin_moments_μB": {"Cr": {"from": 1.73, "to": 2.08}}, "net_spin_moment_μB_per_formula_unit": 1.5}, "list_of_orders": [{"order": "the ground state's order (spins opposed in all of the Cr1–Cr2 pairs at 2.62 Å, none of the Cr2–Cr3 pairs at 4.16 Å and all of the Cr1–Cr3 pairs at 6.85 Å)", "energy_meV_per_magnetic_atom": -83}, {"order": "spins opposed in all of the Cr1–Cr2 pairs at 2.62 Å, none of the Cr2–Cr3 pairs at 4.16 Å and none of the Cr1–Cr3 pairs at 6.85 Å", "energy_meV_per_magnetic_atom": -82}, {"order": "spins opposed in all of the Cr1–Cr2 pairs at 2.62 Å, all of the Cr2–Cr3 pairs at 4.16 Å and all of the Cr1–Cr3 pairs at 6.85 Å", "energy_meV_per_magnetic_atom": -25}, {"order": "parallel spins (1.2 to 1.8 μB on Cr)", "energy_meV_per_magnetic_atom": 0}]}, "ground_state": {"method": "r²SCAN", "program": "dft", "energy_above_hull_meV_per_atom": 49}, "notes_on_the_results": {"notes": ["By their coarse meshes of k-points, the list's energies can be several meV off.", "The polarisation is averaged over about 0.1 eV, and is negative since it favours the minority spin.", "The magnetic order is undecided, since the lowest states are too close to rank with confidence. One of them has opposed spins and no net moment, and the values are for another. Spins are opposed in all of the Cr1–Cr2 pairs at 2.68 Å and in none of the Cr1–Cr1 pairs at 3.01 Å.", "This is the lowest state found from 22 collinear starts. The list's distances and energies, per Cr, are from rougher runs with fewer k-points, on the structure relaxed from parallel spins. With the two compared states relaxed and with the full k-points, this state lies 82 meV per Cr below parallel spins. The list leaves out further states, from −25 up."]}}